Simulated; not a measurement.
{"formula": "C4H13NO6P2Zn", "space_group": "P-1", "property": "refractive index and optical absorption", "method": {"name": "r²SCAN+rVV10 by independent particles, moved to HSE06's gap, without excitons, local fields, phonons or spin–orbit coupling", "program": "dft", "known_error": "In our tests on 54 crystals with direct gaps over 1.2 eV, it missed the refractive index measured below the gap by 3% on average, while Abbe numbers were about a quarter too high, and absorption near the edge was often only half the measured."}, "notes": ["Local fields would lower the index and the absorption most for light polarised perpendicular to its layers. In our tests on four layered semiconductors, that index less the one within the layers was 0.2 to 0.6 too high, so a large birefringence may be half the real one, and a small one many times too small or of the wrong sign.", "The onsets share the error of HSE06's gap. In our tests on 19 crystals other than halides to which it gave over 6 eV, HSE06 missed the measured gap, mostly an edge of absorption, by 0.65 eV on average, and was usually too narrow.", "The remaining notes are on the crystal's structure and ground state.", "The gap in r²SCAN+rVV10 is typically 20 to 30% too narrow, by our tests."], "values": {"refractive_index_at_long_wavelengths": 1.59, "electronic_permittivity": 2.53, "refractive_index_at_589_nm": 1.6, "refractive_index_at_589_nm_by_polarisation": {"at 41° from b": 1.59, "at 45° from a": 1.61, "at 35° from c": 1.61}, "birefringence_at_long_wavelengths": 0.023, "birefringence_at_589_nm": 0.023, "abbe_number": 70, "onset_of_direct_absorption_at_1_per_μm_eV": 7.08, "onset_above_band_gap_eV": 0.17, "onset_of_direct_absorption_at_10_per_μm_eV": 7.94, "direct_absorption_at_589_nm_per_μm": 0, "efficiency_of_an_ideal_solar_cell_0.5_μm_thick_by_direct_absorption_percent": 0.0}, "structure": {"cell": {"a": 4.802, "b": 9.891, "c": 10.291, "alpha": 94.08, "beta": 97.98, "gamma": 90.57}, "sites": [["N", "2i", 0.1504, 0.0557, 0.1905], ["H", "2i", 0.0593, 0.4176, 0.3471], ["H", "2i", -0.0084, 0.0608, 0.2485], ["H", "2i", 0.0974, 0.6247, 0.2287], ["H", "2i", 0.066, 0.4841, 0.9037], ["H", "2i", 0.1059, 0.1194, 0.114], ["H", "2i", 0.1583, 0.9579, 0.1508], ["H", "2i", 0.1839, 0.6761, 0.7683], ["H", "2i", 0.2618, 0.579, 0.4858], ["H", "2i", 0.3118, 0.3953, 0.6527], ["H", "2i", 0.3384, 0.0826, 0.2482], ["H", "2i", 0.32, 0.7267, 0.0068], ["H", "2i", 0.4676, 0.3408, 0.4013], ["H", "2i", 0.5032, 0.4904, 0.7888], ["Zn", "2i", 0.3504, 0.1116, 0.6288], ["C", "2i", 0.1068, 0.4073, 0.827], ["C", "2i", 0.1658, 0.5988, 0.6859], ["C", "2i", 0.292, 0.4681, 0.7362], ["C", "2i", 0.3041, 0.6498, 0.5732], ["P", "2i", 0.1809, 0.8135, 0.5288], ["P", "2i", 0.2347, 0.2608, 0.9079], ["O", "2i", 0.001, 0.2097, 0.9785], ["O", "2i", 0.1406, 0.1914, 0.4827], ["O", "2i", 0.2666, 0.8484, 0.3973], ["O", "2i", 0.3039, 0.9155, 0.6441], ["O", "2i", 0.3391, 0.1554, 0.8126], ["O", "2i", 0.5044, 0.6924, 0.986]], "relaxed_in": "r²SCAN+rVV10", "starting_structure": "a measured one from the Crystallography Open Database"}, "ground_state": {"method": "r²SCAN+rVV10", "program": "dft", "energy_above_hull_meV_per_atom": 24, "magnetic_order": "none"}, "notes_on_the_results": {"notes": ["Every transition is moved up by 1.22 eV, which makes the least direct gap 7.08 eV, as in HSE06. The band gap in HSE06 is 6.91 eV, and without phonons nothing is absorbed between the two.", "The transition across r²SCAN+rVV10's least direct gap, at Γ, is weak: its Kane energy 2|p|²/m is 0.50 eV, as a mean over polarisations. The first transition at that point whose mean Kane energy is 1 eV or more lies 0.40 eV higher.", "Some polarisation reaches 1 per μm at 7.08 eV, and at 7.47 eV all of them do, a spread of 0.39 eV. The first polarisation lies at 32° from b and the last at 44° from a, 86° apart."]}, "run_times": {"this_property": ["HSE06 single point with band energies (54 atoms, 12 k-points, bands at 5 k-points): 45 s on 16 vCPUs (AMD EPYC).", "r²SCAN+rVV10 single point with independent-particle optics, 2 runs (54 atoms, 40 k-points): 32 s (1 k-point for the optics, 91 empty bands) and 8.6 min (130 empty bands) on 16 vCPUs (AMD EPYC).", "Together these used 2.6 vCPU-hours."]}}